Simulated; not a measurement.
{"material": "amorphous SiO₂/largely crystalline HfO₂ with an oxide layer of 75% Ba and 25% Ge", "family": "dipole layers between amorphous silica and largely crystalline hafnia", "design": {"dopant": "Ba", "codopant": "Ge", "share": 25}, "added_cations_1e14_per_cm2": {"Ba": 5.44, "Ge": 1.81}, "method": "Learned potentials made this structure. NEP89 quenched the two films, and PET-MAD relaxed them, and then, with every mass set to 25 u, melted the middle of the stack at 5000 K, held it at 3200 K for 4.5 ps, cooled it to 1400 K in 9 ps and then to 100 K, and relaxed it. r²SCAN at 500 eV (PAW, Γ point, dipole correction) then relaxed it for up to 12 steps, towards 0.12 eV/Å. Atoms tagged 0 stayed where the potentials put them, and those tagged 2 moved as one body. The undoped stacks' and crystalline oxides' values were calculated beforehand in the DFT code, with the same PAW files. A threshold shift is the vacuum step of a blank, which is the same stack with a layer of HfO₂, less this stack's.", "check_against_measurements": "This method missed its check: for six elements, differences between mean shifts were 0.32 V off, where 0.25 was allowed and predicting no change gives 0.44. That supports a large change's direction, and not its size. The other quantities are unchecked. No measured shift was compared for Ba. No measured shift was compared for Ge.", "limits": "There is no silicon channel, gate metal or fixed charge, and the layer was put at the interface by hand. The potentials have no explicit long-range electrostatics. PET-MAD's energies favour large dipoles more than r²SCAN's do, so it probably exaggerates differences between layers. The slab's free faces can set its gap. The melt's height is fixed by an assumed volume for each oxide, which the added thickness mostly repeats.", "note": "This is one small glass. Its step scatters from glass to glass by 0.6 to 1.2 V, depending on the layer, so only the mean of many is a prediction. A state's shares are as the DFT code divides it among the atoms, and another division would give other shares.", "zero_of_the_shifts": "The blank only adds HfO₂ to HfO₂, which should shift nothing, yet its vacuum step lies 0.26 ± 0.05 V from that of the stack with no layer, for an unknown cause. So the zero of these shifts is unsure by about that much, and those from the blank were mostly more negative than the measured ones.", "threshold_shift_of_all_cells_V": {"mean": -1.152, "standard_error": 0.093, "cells": 126, "mean_from_the_stack_with_no_layer": -0.889}, "r2SCAN": {"vacuum_step_hafnia_less_silica_eV": -1.065, "slab_gap_eV": 3.973, "highest_filled_state_shares": {"O": 0.95, "Si": 0.04, "Hf": 0.0, "Ba": 0.01, "Ge": 0.0}, "lowest_empty_state_shares": {"O": 0.45, "Si": 0.0, "Hf": 0.53, "Ba": 0.01, "Ge": 0.02}, "threshold_shift_V": -0.323, "largest_force_left_eV_per_angstrom": 0.179, "dopants": {"Ba": {"effective_coordination_number": 6.04, "oxygen_bond_angstrom": 2.744, "share_of_its_oxygens_on_Si": 0.52, "share_of_its_oxygens_on_Hf": 0.45}, "Ge": {"effective_coordination_number": 3.96, "oxygen_bond_angstrom": 1.752, "share_of_its_oxygens_on_Si": 0.0, "share_of_its_oxygens_on_Hf": 0.88}}, "Si_O_Si_bridges": 47, "oxygens_on_one_Si": 4, "O_O_bonds": 0}, "structure_from_the_learned_potentials": {"cell_angstrom": [10.5, 10.5, 29.0], "elements": "O O O Si O O Si Si O O O O O O Si O O Si Si O O O Si O O Si Si Si Si O O O Si Si O O O O O O O O O Si O Si O O O O O O Si Si Si O Si O Si O Si O O Si O Si Si O O O O O O O Hf O O O Hf O O O Hf O O O O Hf Hf Hf O Hf Hf Hf O Hf Hf O Hf O Hf Hf O O O Hf Hf O O O O O Hf O O O Hf O O O Hf Hf O Hf O Hf Hf O O O O O O O O O Hf O O O O O O O O Ba O O O O O Ba Ge Ge Ba Ba Ba O O O O Ba", "tags": "001010111011001110000110000011110101011110001100110011000111111100001100212122211211121222112121112111212212211112122212222121111112221122221212111111111111111111", "positions_angstrom": [[1.993, 1.491, 8.616], [4.124, 2.274, 7.219], [1.814, 9.367, 11.937], [9.264, 4.665, 5.695], [8.587, 8.71, 9.612], [5.684, 2.677, 5.188], [4.82, 10.099, 9.252], [3.681, 4.181, 10.874], [8.443, 0.69, 10.244], [8.797, 4.752, 7.249], [7.312, 8.887, 12.0], [0.9, 5.771, 9.47], [2.145, 7.383, 7.679], [10.11, 0.345, 8.371], [6.416, 5.324, 10.327], [9.899, 8.954, 12.134], [3.437, 3.585, 9.42], [0.971, 0.713, 7.608], [4.201, 2.12, 5.613], [4.209, 0.537, 5.251], [8.827, 8.846, 5.704], [4.229, 2.937, 11.768], [8.67, 10.258, 9.002], [0.707, 1.694, 6.326], [6.186, 9.282, 5.684], [2.077, 8.446, 6.446], [9.853, 7.606, 6.014], [4.667, 9.713, 6.072], [4.913, 1.499, 11.481], [4.854, 5.293, 10.798], [7.296, 4.479, 11.385], [6.619, 4.724, 8.824], [0.854, 7.152, 8.644], [8.952, 3.977, 11.098], [7.365, 2.613, 7.318], [0.232, 3.665, 11.003], [4.688, 10.034, 7.66], [3.504, 9.499, 10.0], [1.024, 6.784, 11.953], [0.747, 8.312, 9.818], [3.941, 0.394, 12.194], [10.065, 7.369, 7.64], [2.804, 2.816, 5.04], [7.881, 3.848, 8.236], [5.007, 1.109, 9.896], [7.673, 1.863, 13.048], [1.689, 9.894, 7.051], [1.978, 3.761, 7.317], [9.536, 5.518, 11.463], [6.902, 6.847, 10.415], [3.549, 8.567, 5.771], [7.71, 10.076, 7.708], [3.425, 9.419, 11.633], [0.733, 5.281, 11.048], [2.926, 2.761, 8.186], [8.186, 3.61, 5.022], [1.425, 3.113, 5.932], [6.027, 9.187, 9.738], [8.547, 9.343, 12.97], [8.555, 0.47, 13.274], [7.232, 8.407, 10.434], [8.779, 2.812, 12.32], [6.341, 1.454, 12.217], [0.701, 8.276, 11.439], [9.304, 6.249, 5.278], [7.235, 2.443, 5.696], [7.643, 9.903, 6.097], [7.726, 0.898, 5.405], [8.742, 3.447, 9.537], [2.362, 4.826, 11.52], [0.268, 4.088, 5.361], [0.856, 7.983, 5.463], [8.428, 4.704, 23.926], [4.374, 8.11, 20.22], [1.884, 2.951, 23.55], [2.95, 9.412, 15.461], [8.426, 1.204, 23.922], [0.413, 9.952, 22.165], [9.799, 8.201, 22.451], [2.893, 2.138, 18.037], [1.742, 0.361, 19.824], [0.411, 2.953, 22.163], [2.324, 8.144, 16.923], [1.315, 1.64, 15.732], [9.698, 4.779, 20.385], [3.136, 9.959, 21.967], [5.081, 7.197, 15.268], [1.885, 9.952, 23.552], [1.885, 6.45, 23.546], [7.136, 6.451, 23.554], [4.372, 1.47, 20.304], [2.01, 2.57, 19.697], [4.551, 8.204, 22.448], [3.668, 10.176, 19.759], [3.179, 8.204, 23.918], [7.798, 10.359, 19.965], [8.471, 6.33, 19.816], [3.507, 9.764, 17.885], [7.132, 2.951, 23.551], [5.868, 9.957, 19.097], [8.932, 2.983, 19.666], [5.637, 3.028, 15.802], [0.736, 1.203, 23.978], [7.295, 8.109, 20.214], [3.179, 4.701, 23.916], [9.799, 1.202, 22.451], [0.366, 9.429, 19.23], [5.988, 8.205, 23.978], [5.661, 2.951, 22.16], [6.943, 4.921, 16.035], [7.131, 1.779, 19.722], [5.445, 3.472, 17.725], [5.712, 3.273, 19.642], [3.137, 6.453, 21.962], [7.259, 4.539, 19.771], [5.663, 6.453, 22.164], [4.546, 1.201, 22.451], [0.738, 4.704, 23.976], [4.566, 1.382, 15.632], [8.387, 9.952, 21.967], [7.134, 9.952, 23.55], [9.797, 4.702, 22.451], [8.429, 8.202, 23.924], [5.196, 5.952, 16.661], [0.738, 8.199, 23.977], [2.955, 6.239, 19.761], [2.847, 0.727, 16.461], [8.448, 3.067, 17.619], [1.979, 4.61, 19.457], [8.954, 5.936, 17.929], [8.975, 9.963, 18.481], [8.385, 6.452, 21.968], [0.413, 6.451, 22.157], [5.987, 4.702, 23.975], [4.494, 4.776, 20.323], [9.487, 1.09, 20.423], [4.55, 4.702, 22.446], [5.985, 1.201, 23.977], [3.132, 2.947, 21.963], [3.178, 1.203, 23.926], [1.807, 7.895, 19.157], [8.383, 2.955, 21.966], [9.811, 8.034, 20.303], [5.665, 9.953, 22.158], [7.176, 2.384, 14.503], [1.47, 4.232, 16.672], [8.359, 8.612, 14.356], [4.351, 4.437, 15.408], [4.214, 8.307, 12.41], [0.814, 9.478, 17.28], [6.258, 7.056, 18.015], [8.342, 6.045, 13.821], [5.881, 8.202, 19.22], [8.538, 4.633, 16.825], [5.402, 9.529, 14.418], [3.136, 6.387, 13.678], [9.562, 0.726, 16.179], [1.749, 6.706, 15.784], [3.592, 6.463, 17.84], [0.273, 2.674, 18.862], [9.642, 4.627, 15.5], [0.248, 1.181, 11.097]]}, "structure_after_r2SCAN": {"cell_angstrom": [10.5, 10.5, 29.0], "elements": "O O O Si O O Si Si O O O O O O Si O O Si Si O O O Si O O Si Si Si Si O O O Si Si O O O O O O O O O Si O Si O O O O O O Si Si Si O Si O Si O Si O O Si O Si Si O O O O O O O Hf O O O Hf O O O Hf O O O O Hf Hf Hf O Hf Hf Hf O Hf Hf O Hf O Hf Hf O O O Hf Hf O O O O O Hf O O O Hf O O O Hf Hf O Hf O Hf Hf O O O O O O O O O Hf O O O O O O O O Ba O O O O O Ba Ge Ge Ba Ba Ba O O O O Ba", "tags": "001010111011001110000110000011110101011110001100110011000111111100001100212122211211121222112121112111212212211112122212222121111112221122221212111111111111111111", "positions_angstrom": [[1.993, 1.491, 8.616], [4.124, 2.274, 7.219], [1.944, 9.289, 11.96], [9.264, 4.665, 5.695], [8.624, 8.705, 9.592], [5.684, 2.677, 5.188], [4.858, 10.088, 9.244], [3.736, 4.108, 10.887], [8.467, 0.683, 10.248], [8.797, 4.752, 7.249], [7.43, 8.741, 12.005], [0.928, 5.761, 9.456], [2.145, 7.383, 7.679], [10.11, 0.345, 8.371], [6.448, 5.296, 10.33], [10.029, 8.848, 12.089], [3.474, 3.56, 9.42], [0.971, 0.713, 7.608], [4.201, 2.12, 5.613], [4.209, 0.537, 5.251], [8.827, 8.846, 5.704], [4.28, 2.855, 11.772], [8.679, 10.261, 9.0], [0.707, 1.694, 6.326], [6.186, 9.282, 5.684], [2.077, 8.446, 6.446], [9.853, 7.606, 6.014], [4.667, 9.713, 6.072], [4.994, 1.434, 11.461], [4.902, 5.228, 10.846], [7.378, 4.498, 11.38], [6.604, 4.682, 8.829], [0.854, 7.152, 8.644], [9.023, 3.95, 11.072], [7.365, 2.613, 7.318], [0.284, 3.622, 10.926], [4.688, 10.034, 7.66], [3.558, 9.452, 9.982], [1.169, 6.719, 11.917], [0.811, 8.308, 9.81], [4.09, 0.287, 12.183], [10.065, 7.369, 7.64], [2.804, 2.816, 5.04], [7.881, 3.848, 8.236], [5.019, 1.104, 9.863], [7.81, 1.719, 12.945], [1.689, 9.894, 7.051], [1.978, 3.761, 7.317], [9.633, 5.471, 11.5], [6.898, 6.828, 10.316], [3.549, 8.567, 5.771], [7.71, 10.076, 7.708], [3.545, 9.335, 11.613], [0.804, 5.23, 11.03], [2.926, 2.761, 8.186], [8.186, 3.61, 5.022], [1.425, 3.113, 5.932], [6.086, 9.228, 9.783], [8.698, 9.232, 12.911], [8.744, 0.365, 13.076], [7.276, 8.37, 10.409], [8.842, 2.771, 12.271], [6.45, 1.402, 12.13], [0.846, 8.21, 11.424], [9.304, 6.249, 5.278], [7.235, 2.443, 5.696], [7.643, 9.903, 6.097], [7.726, 0.898, 5.405], [8.763, 3.445, 9.515], [2.406, 4.724, 11.534], [0.268, 4.088, 5.361], [0.856, 7.983, 5.463], [9.033, 4.131, 23.718], [4.986, 7.54, 20.055], [2.489, 2.378, 23.342], [3.257, 8.888, 15.304], [9.031, 0.632, 23.714], [1.017, 9.379, 21.956], [10.404, 7.628, 22.243], [3.338, 1.756, 17.74], [2.388, -0.001, 19.706], [1.015, 2.38, 21.955], [2.742, 7.774, 16.914], [1.533, 1.195, 15.53], [10.253, 4.231, 20.178], [3.74, 9.386, 21.759], [5.738, 6.756, 14.951], [2.49, 9.379, 23.344], [2.49, 5.878, 23.338], [7.74, 5.879, 23.346], [4.978, 0.883, 20.088], [2.653, 2.12, 19.497], [5.156, 7.631, 22.24], [4.196, 9.579, 19.534], [3.784, 7.631, 23.71], [8.319, 9.733, 19.79], [8.969, 5.723, 19.598], [4.076, 9.379, 17.634], [7.736, 2.378, 23.342], [6.435, 9.351, 18.848], [9.514, 2.423, 19.471], [5.804, 2.542, 15.711], [1.341, 0.63, 23.77], [7.85, 7.53, 20.059], [3.784, 4.128, 23.708], [10.403, 0.629, 22.243], [0.842, 9.157, 19.223], [6.592, 7.633, 23.77], [6.266, 2.378, 21.952], [7.238, 4.38, 16.035], [7.764, 1.18, 19.613], [6.048, 2.477, 17.612], [6.279, 2.61, 19.507], [3.742, 5.881, 21.754], [7.828, 3.94, 19.551], [6.268, 5.881, 21.956], [5.151, 0.628, 22.242], [1.343, 4.132, 23.768], [4.685, 0.981, 15.324], [8.991, 9.38, 21.759], [7.739, 9.379, 23.342], [10.402, 4.13, 22.243], [9.034, 7.629, 23.716], [5.624, 5.602, 16.434], [1.343, 7.626, 23.769], [3.519, 5.79, 19.599], [3.042, 0.28, 16.284], [9.11, 2.565, 17.425], [2.531, 4.209, 19.228], [9.494, 5.372, 17.718], [9.447, 9.381, 18.28], [8.99, 5.879, 21.76], [1.018, 5.879, 21.948], [6.591, 4.129, 23.767], [5.045, 4.183, 20.092], [10.161, 0.396, 20.174], [5.155, 4.129, 22.238], [6.59, 0.629, 23.769], [3.737, 2.375, 21.755], [3.782, 0.631, 23.718], [2.477, 7.674, 19.156], [8.988, 2.383, 21.758], [10.389, 7.575, 20.118], [6.27, 9.38, 21.95], [7.351, 2.051, 14.455], [1.708, 3.775, 16.52], [8.569, 8.589, 14.349], [4.594, 4.088, 15.52], [4.351, 8.183, 12.309], [1.386, 9.296, 17.27], [6.854, 6.373, 17.918], [8.369, 5.902, 13.849], [6.457, 7.606, 19.03], [8.92, 4.117, 16.612], [5.665, 9.257, 14.307], [3.29, 6.308, 13.655], [9.816, 0.174, 16.031], [2.07, 6.314, 15.86], [4.147, 6.229, 17.702], [0.869, 2.173, 18.782], [9.865, 4.272, 15.184], [0.315, 1.129, 11.123]]}, "run_times": ["melt and quench of 2 cells with the learned potential PET-MAD, 64 runs (162 atoms): 2,371 to 5,927 s each on 4 vCPUs (AMD EPYC, Intel Xeon).", "r²SCAN relaxation, 126 runs (162 atoms): 121 to 983 s each on 16 vCPUs (AMD EPYC, Intel Xeon).", "HSE06 single point, 4 runs (162 atoms): 377 to 1,024 s each on 16 vCPUs (AMD EPYC, Intel Xeon).", "r²SCAN relaxation (162 atoms): 635 s on 16 vCPUs (AMD EPYC)."]}